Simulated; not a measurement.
{"formula": "Rb2ZnNp3O12", "space_group": "C2/m", "property": "band gap", "method": {"name": "HSE06, without phonons or spin–orbit coupling", "program": "dft", "known_error": "We have no test on such magnets, and in our tests on four magnetic dioxides of actinides HSE06 missed the measured gap by 0.3 eV on average."}, "notes": ["Whether the gap is direct is judged in the zone of the magnetic cell, which is twice as large as the crystal's primitive cell and folds its bands.", "HSE06 with spin–orbit coupling isn't set up here for magnets.", "Spin–orbit coupling, which is left out, splits a partly filled f shell, and may change this gap markedly.", "The remaining notes are on the crystal's structure and ground state.", "A partly filled 5f shell has several states in r²SCAN, and a calculation can end in one that is up to 0.1 eV per atom above the lowest, with another gap and another ranking of the magnetic orders. An order of the 5f electrons can distort a crystal far more here than it really does: in our tests it strained a cubic one by 3.5%.", "The ground state's moments on neptunium are the spins alone, without the orbital moments that spin–orbit coupling brings. The real moments on neptunium, and their order, may be quite different, or they may vanish.", "r²SCAN puts the filled 5f levels of neptunium too high and the empty ones too low, so the real gap may be much wider than r²SCAN's, as it was by 1.5 to 2 eV in our tests of three dioxides.", "The ground state's band edges weren't searched for again with spin–orbit coupling, so its gap with that may be too wide. The ground state's two gaps alone don't show whether spin–orbit coupling has inverted the bands.", "r²SCAN can choose the wrong magnetic order, or give one to a crystal that really has none."], "caution": "The crystal's structure or ground state is in some doubt; see the notes after the results.", "structure": {"cell": {"a": 12.527, "b": 7.917, "c": 7.317, "beta": 120.72}, "sites": [["Rb", "4i", 0.3623, 0, 0.6014], ["Zn", "2a", 0, 0, 0], ["Np", "2c", 0, 0, 0.5], ["Np", "4e", 0.25, 0.25, 0], ["O", "4i", 0.0629, 0, 0.3171], ["O", "4i", 0.3186, 0, 0.064], ["O", "8j", 0.1283, 0.1901, 0.0622], ["O", "8j", 0.1311, 0.1979, 0.6829]], "relaxed_in": "r²SCAN", "starting_structure": "a calculated one from the Alexandria database"}, "values": {"band_gap_eV": 2.9, "gap_type": "direct", "least_direct_gap_eV": 2.9, "band_gap_with_spin_orbit_eV": null}, "ground_state": {"method": "r²SCAN", "program": "dft", "energy_above_hull_meV_per_atom": 45, "band_gap_eV": 0.62, "band_gap_with_spin_orbit_eV": 0.4, "magnetic_order": "antiferromagnetic", "kind_of_order_is_decided_in_this_method": false}, "notes_on_the_results": {"notes": ["The remaining notes are on the crystal's structure and ground state.", "The crystal's relaxation began in space group R-3m with 18 atoms in the primitive cell, and didn't keep that symmetry.", "The magnetic order is undecided, since the lowest states are too close to rank with confidence."]}, "run_times": {"this_property": ["HSE06 single point with band energies, 2 runs (36 atoms, 15 k-points, bands at 8 k-points, spin-polarised): 14 to 15 min each on 32 vCPUs (Intel Xeon).", "PBEsol+U single point, 2 runs (36 atoms, 4 k-points, spin-polarised): 55 to 58 s each on 4 vCPUs (Intel Xeon).", "PBEsol+U search for the lowest filling of the orbitals (36 atoms, 4 k-points, spin-polarised, light settings): 3.5 min on 4 vCPUs (Intel Xeon).", "Together these used 16 vCPU-hours."]}}